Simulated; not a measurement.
{"formula": "IrF4", "space_group": "Cmce", "property": "Mössbauer parameters", "of": {"nucleus": "193Ir"}, "method": {"name": "r²SCAN+rVV10", "program": "dft", "known_error": "These runs use the DFT code's usual PAW data, as the ground state did."}, "notes": ["The hyperfine field rests on the calculated magnetic order, leaves out its orbital and dipolar parts, which can be as large, and isn't given as a value. It has hardly been tested at this nucleus, and may be several times off.", "Spin–orbit coupling is left out, which can move the gradients at and beside Ir. In our tests it moved some heavy elements' by next to nothing, and Bi's in Bi₂Se₃ by over half.", "The gradients are those of the magnetic state, whose order, uneven filling of the orbitals or slight distortion can give a site a gradient or an asymmetry that the structure's symmetry forbids.", "The gradient at Ir depends on how its open d shell is filled, which spin–orbit coupling, left out here, can change. In our tests on four salts of Fe with nearly degenerate d orbitals, the splittings were mostly 1.6 to 3 times too large.", "The remaining notes are on the crystal's structure and ground state.", "Without a U, the gap in r²SCAN+rVV10 of a compound with moments on an open d shell can be several times too narrow.", "The magnetic orders were compared without spin–orbit coupling, which is strong on Ir, and can change which is lowest.", "r²SCAN+rVV10 can choose the wrong magnetic order, or give one to a crystal that really has none."], "caution": "The crystal's structure or ground state is in some doubt; see the notes after the results.", "structure": {"cell": {"a": 5.484, "b": 9.45, "c": 4.682}, "sites": [["Ir", "4a", 0, 0, 0], ["F", "8e", 0.25, 0.0882, 0.25], ["F", "8f", 0, 0.1559, 0.7499]], "relaxed_in": "r²SCAN+rVV10", "starting_structure": "a calculated one from the Alexandria database"}, "values": {"sites": {"Ir": {"isomer_shift_mm_per_s": -2.03, "quadrupole_splitting_mm_per_s": 6.45, "Vzz_1e21_V_per_m2": 40.2, "asymmetry": 0.49, "Vzz_axis": "towards a neighbouring F", "contact_hyperfine_field_T": null}}}, "ground_state": {"method": "r²SCAN+rVV10", "program": "dft", "energy_above_hull_meV_per_atom": 43, "magnetic_order": "ferromagnetic", "kind_of_order_is_decided_in_this_method": false}, "notes_on_the_results": {"notes": ["The parameters are for atoms at rest. Velocities are for the γ ray of 73 keV. The splitting has the sign of eQVzz, for the ground level's tabulated quadrupole moment Q of +751 mb (Stone, IAEA, INDC(NDS)-0833, 2021).", "At Ir the calculation gives a contact hyperfine field of −35.6 T, counted as positive along the crystal's net spin moment.", "By Löwdin's projections in the DFT code, Ir's d orbitals hold 6.74 electrons, and dxy + dx²−y² − (dxz + dyz)/2 − dz² is +0.30, with z along the axis of Vzz. These counts move charge from anions to cations, so they compare only between sites with like neighbours, and to about 0.03 electron. A positive imbalance makes Vzz more positive, but uneven p orbitals, which aren't counted, often outweigh it.", "The isomer shift is against Ir metal, from the density at the nucleus by a straight line that is fitted to the measured shifts of 7 sites. So few sites make the known error itself unsure, and five of them are complex ions, which we calculated in salts of our own choice.", "The remaining notes are on the crystal's structure and ground state.", "The crystal lies 43 meV per atom above another structure of this formula, one from the Materials Project in space group Fdd2.", "The magnetic order is undecided, since an order that lay near or below parallel spins in rougher runs has no final run on this structure.", "A distortion to a lower symmetry strains the crystal by up to 0.4% and shifts atoms by up to 0.09 Å, which is averaged out in the structure that is given.", "We don't give the band gap with spin–orbit coupling, which is in doubt."]}, "run_times": {"this_property": ["r²SCAN+rVV10 single point with electric field gradients (20 atoms, 192 k-points, spin-polarised): 2.2 min on 16 vCPUs (Intel Xeon).", "r²SCAN+rVV10 single point (20 atoms, 192 k-points, spin-polarised): 79 s on 16 vCPUs (AMD EPYC).", "Together these used 57 vCPU-minutes."]}}